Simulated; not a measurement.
{"formula": "ZrWO4", "space_group": "I4_1/amd", "property": "effective masses", "method": {"name": "r²SCAN+U without spin–orbit coupling or phonons, as the bare bands' conductivity masses, averaged over each edge's carriers at 300 K", "program": "The DFT code and BoltzTraP2 26.3.1", "known_error": "We have no test on magnets, whose masses depend strongly on the functional and the U."}, "notes": ["A carrier's mass is the harmonic mean over directions.", "The distance to the next band is the least at one k-point, among the states within 0.1 eV of the edge.", "A density-of-states mass is that of one band with both spins which would hold as many carriers.", "Spin–orbit coupling on its heavy atoms can change the masses markedly.", "The moments are held in their order, which a real crystal may have lost at 300 K. Another order, even of nearly the same energy, can halve or double a heavy mass.", "These masses can depend strongly on the U, and with the same U two codes differed by a quarter in one of our tests. Real carriers in such a crystal may hop as small polarons, which are left out.", "Coordinates of k are in the reciprocal axes of the conventional cell.", "The remaining notes are on the crystal's structure and ground state.", "The gap in r²SCAN+U may be too narrow, but a U on Mo or W can also open a gap in a crystal that is really a metal.", "The magnetic orders were compared without spin–orbit coupling, which is strong on W, and can change which is lowest.", "r²SCAN+U can choose the wrong magnetic order, or give one to a crystal that really has none."], "caution": "Some of these results are doubtful; see the notes after them.", "structure": {"origin_choice": 2, "cell": {"a": 5.026, "c": 10.055}, "sites": [["Zr", "4a", 0, 0.75, 0.125], ["W", "4b", 0, 0.25, 0.375], ["O", "16f", 0.2561, 0, 0]], "relaxed_in": "r²SCAN+U (U = 3 eV on W)", "starting_structure": "a calculated one from the Alexandria database"}, "values": {"electron_mass_mₑ": 1.3, "electron_masses_by_direction_mₑ": {"in the ab plane": 1.1, "along c": 2.3}, "electron_density_of_states_mass_mₑ": 1.7, "effective_density_of_conduction_states_at_300_K_per_cm3": 5.4e+19, "conduction_bottom_at": "near k = (0.01, 0, 0.74)", "distance_to_the_next_conduction_band_of_its_spin_eV": 0.0, "distance_to_the_conduction_bottom_of_the_other_spin_eV": 0.1, "hole_mass_mₑ": 2.5, "hole_masses_by_direction_mₑ": {"in the ab plane": 2.0, "along c": 5.6}, "hole_density_of_states_mass_mₑ": 6.4, "effective_density_of_valence_states_at_300_K_per_cm3": 4.1e+20, "valence_top_at": "near k = (0.49, 0, 0.44)", "distance_to_the_next_valence_band_of_its_spin_eV": 0.0, "distance_to_the_valence_top_of_the_other_spin_eV": 1.16}, "ground_state": {"method": "r²SCAN+U", "program": "dft", "energy_above_hull_meV_per_atom": 42, "magnetic_order": "ferromagnetic"}, "notes_on_the_results": {"notes": ["HSE06 puts the conduction bottom at Γ, so the electrons' masses may differ from these.", "The remaining notes are on the crystal's structure and ground state.", "One compound that might be among its lowest competing phases, W₈O₂₁ (from the Materials Project, space group Pbam, with 116 atoms in its primitive cell), went uncalculated, so the energy above the hull may be too low."]}, "run_times": {"this_property": ["r²SCAN+U single point with band energies, 6 runs (12 atoms, 288 k-points, spin-polarised): from 6 s (bands at 48 k-points) to 27 s (bands at 320 k-points) on 16 vCPUs, summing to 94 s.", "r²SCAN+U single point with band energies (12 atoms, 288 k-points, bands at 2 k-points, spin-polarised): 11 s on 4 vCPUs (AMD EPYC).", "BoltzTraP2, band interpolation and Boltzmann transport (12 atoms, 7 bands, 577 irreducible k-points): 32 s on 4 vCPUs (AMD EPYC).", "Together these used 28 vCPU-minutes."]}}